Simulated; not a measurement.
{"formula": "La3SnO3", "space_group": "C2/m", "property": "surface energy and work function", "of": {"face": "(0 1 0)", "termination": "La3SnO3, with La3SnO3 at 2.00 Å beneath it as cut"}, "method": {"name": "r²SCAN on a slab", "program": "dft", "known_error": "In our r²SCAN tests, work functions were 0.2 eV too low on average and up to 0.7 (37 faces of 16 crystals), and five elements' mean surface energies within 21% of measurement; compounds' are untested."}, "notes": ["The surface stress is rough: in our test on one face of a metal, it went from 0.8 to 1.9 N/m with the mesh and the thickness.", "The cut breaks 10.1 La–Sn (3.45 to 3.60 Å) and 7.6 La–O (2.37 to 2.38 Å) bonds per nm², for the two new faces together.", "The slab is bare and stoichiometric. A learned potential (PET-OMat) chose its cut and starting positions, from which r²SCAN relaxed it, with its middle held. A reconstruction may have been missed, and no other thickness was tried.", "The values leave out spin–orbit coupling.", "The remaining notes are on the crystal's structure and ground state.", "Without a U, r²SCAN can turn an insulating oxide or halide with moments into a metal."], "caution": "Some of these results are doubtful; see the notes after them.", "structure": {"cell": {"a": 14.473, "b": 4.007, "c": 12.635, "beta": 120.36}, "sites": [["La", "4i", 0.1264, 0, 0.3985], ["La", "4i", 0.1228, 0, 0.9389], ["La", "4i", 0.3444, 0, 0.2962], ["Sn", "4i", 0.3874, 0, 0.8309], ["O", "4i", 0.0628, 0, 0.6925], ["O", "4i", 0.3084, 0, 0.0939], ["O", "4i", 0.3336, 0, 0.4858]], "relaxed_in": "r²SCAN", "starting_structure": "a guess, made by putting other elements into another crystal's structure, and relaxing or resizing it with learned potentials", "slab": {"atoms": 84, "thickness_A": 12.0, "surface_cell": {"a": 12.63, "b": 13.57, "gamma": 66.9}}}, "values": {"surface_energy_J_per_m2": 0.87, "work_function_eV": null, "tensile_surface_stress_averaged_over_directions_N_per_m": -0.3, "outer_atoms_move_out_from_slab_middle_A": {"La": -0.06, "O": {"least": -0.07, "greatest": 0.08}, "Sn": -0.86}}, "ground_state": {"method": "r²SCAN", "program": "dft", "energy_above_hull_meV_per_atom": 0, "magnetic_order": "ferromagnetic", "kind_of_order_is_decided_in_this_method": false}, "notes_on_the_results": {"notes": ["The crystal has next to no gap, but the slab has one of 0.28 eV, and its Fermi level is taken at the middle of that. So its levels are unreliable, and aren't given as values.", "The slab loses the crystal's weak moments, of up to 0.13 μB, so its energy is counted from the crystal without them. A run can lose moments even where they would lower its energy, so a slab with moments may be lower.", "The remaining notes are on the crystal's structure and ground state.", "The magnetic order is undecided, since a rougher run with opposed spins, which are slight within the atomic spheres, ended near or below parallel spins and wasn't followed up. DFT often gives a metal weak moments that the real one lacks, so this one's may not be real."]}, "run_times": {"this_property": ["The learned potential PET-OMat, first guess at the structure, which DFT may not use (14 atoms): 9 s on 4 vCPUs (AMD EPYC).", "The learned potential PET-OMat, screening and relaxations of candidate slabs, 3 runs (at most 96 atoms): from 42 s (1 face) to 5.8 min (16 faces) on 16 vCPUs, summing to 7.2 min.", "r²SCAN relaxation in a fixed cell, 5 runs (spin-polarised, cell with vacuum): from 78 s (28 atoms, 27 k-points, 5 steps) to 13 min (84 atoms, 9 k-points, 9 steps) on 16 vCPUs (AMD EPYC), summing to 30 min.", "r²SCAN single point, 8 runs: from 89 s (14 atoms, 660 k-points) to 3.5 min (14 atoms, 660 k-points, spin-polarised) on 16 vCPUs (AMD EPYC), summing to 19 min.", "r²SCAN single point with band energies (84 atoms, 20 k-points, bands at 14 k-points, cell with vacuum): 3.8 min on 16 vCPUs (AMD EPYC).", "Together these used 16 vCPU-hours.", "These runs were for 4 cuts of its faces together."]}}